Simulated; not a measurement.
{"formula": "Fe5Co3", "space_group": "Im-3m", "property": "Bader charges", "method": {"name": "r²SCAN, with Bader's analysis of the density", "program": "our DFT code", "known_error": "In our tests on over 100 crystals, our DFT code's and VASP's mean charges of an element differed by 0.01 e in the median, and by about 0.3 e at most, in perchlorates, where our DFT code's match a calculation with all the electrons."}, "notes": ["Sites are numbered by element in the order of the structure's list, and are given only where an element's atoms differ by 0.05 e or more.", "A Bader charge is not an oxidation state: in a salt it's usually smaller, and in an alloy it also counts how the atoms share the space.", "Our own script averages the atoms' charges, and gives any maximum of the density on a bond between two like atoms of a non-metal or metalloid to those atoms.", "Electrons between the atoms, as in an electride, count as an atom's unless the density has a maximum there.", "The remaining notes are on the crystal's structure and ground state.", "r²SCAN can give a metal moments that are too large, or that the real one lacks, and can choose the wrong order."], "structure": {"cell": {"a": 5.672}, "sites": [["Fe", "2a", 0, 0, 0], ["Fe", "8c", 0.25, 0.25, 0.25], ["Co", "6b", 0, 0.5, 0.5]], "relaxed_in": "r²SCAN", "starting_structure": "a calculated one from the Materials Project"}, "values": {"mean_charges_e": {"Fe": 0.16, "Co": -0.26}, "charges_of_unlike_sites_e": {"Fe1": -0.02, "Fe2": 0.2}, "mean_basin_volumes_Å3": {"Fe": 11.1, "Co": 11.9}}, "ground_state": {"method": "r²SCAN", "program": "our DFT code", "energy_above_hull_meV_per_atom": 0, "magnetic_order": "ferromagnetic"}, "run_times": {"this_property": ["Our DFT code, r²SCAN single point with Bader charges (8 atoms, 10×10×10 k-mesh, spin-polarised): 43 s on 4 vCPUs (AMD EPYC)."]}}